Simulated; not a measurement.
{"formula": "Zn3Sb2", "space_group": "P-42_1m", "property": "electric field gradients and quadrupole couplings", "method": {"name": "r²SCAN", "program": "dft", "known_error": "In our tests on 74 crystals, 83 quadrupole couplings of various elements lay typically 10% from the measured ones, and within 25% four times in five, though small ones can be far off."}, "notes": ["The gradients are for atoms at rest. Vzz is the tensor's principal value of largest size. A coupling is the size of eQVzz/h, for the isotope's tabulated quadrupole moment Q (Stone, IAEA, INDC(NDS)-0833, 2021). A site's number counts its element's sites in the structure's order.", "Spin–orbit coupling is left out, which can move the gradients at and beside Sb. In our tests it moved some heavy elements' by next to nothing, and Bi's in Bi₂Se₃ by over half."], "caution": "Some of these results are doubtful; see the notes after them.", "values": {"sites": {"Zn1": {"Vzz_1e21_V_per_m2": 2.71, "asymmetry": 0.0, "isotope": "67Zn", "quadrupole_coupling_size_MHz": 7.99, "highest_NQR_line_MHz": 2.4}, "Zn2": {"Vzz_1e21_V_per_m2": -1.08, "asymmetry": 0.46, "isotope": "67Zn", "quadrupole_coupling_size_MHz": 3.19, "highest_NQR_line_MHz": 0.92}, "Sb": {"Vzz_1e21_V_per_m2": -3.73, "asymmetry": 0.58, "Vzz_axis": "at 17° to its shortest bond (to Zn)", "isotope": "121Sb", "quadrupole_coupling_size_MHz": 49.0, "highest_NQR_line_MHz": 13.9}}}, "structure": {"cell": {"a": 7.021, "c": 4.727}, "sites": [["Zn", "2a", 0, 0, 0], ["Zn", "4e", 0.1341, 0.6341, 0.2406], ["Sb", "4e", 0.2604, 0.7604, 0.7292]], "relaxed_in": "r²SCAN", "starting_structure": "a calculated one from the Open Quantum Materials Database"}, "ground_state": {"method": "r²SCAN", "program": "dft", "energy_above_hull_meV_per_atom": 10, "magnetic_order": "none"}, "notes_on_the_results": {"notes": ["By Löwdin's projections, Sb's p orbital along the axis of Vzz holds 1.49 electrons, and the two across it 1.45 each on average. These counts move charge from anions to cations, so they compare only between sites with like neighbours, and to about 0.03 electron. In our tests an imbalance of under 0.2 electron followed the gradient poorly.", "At Zn1 and Zn2, a coarser mesh of k-points may change the gradient by up to a quarter, or by 0.04 × 10²¹ V/m² where it is small.", "The remaining notes are on the crystal's structure and ground state.", "Another structure of this formula, one from OQMD in space group C2/m, lies 6 meV per atom below the crystal."]}, "run_times": {"this_property": ["r²SCAN single point with electric field gradients (10 atoms, 1,764 k-points): 27 s on 16 vCPUs (AMD EPYC).", "r²SCAN single point with electric field gradients (10 atoms, 784 k-points): 51 s on 4 vCPUs (AMD EPYC).", "r²SCAN single point (10 atoms, 350 k-points): 40 s on 4 vCPUs (AMD EPYC).", "Together these used 13 vCPU-minutes."]}}